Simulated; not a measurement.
{"formula": "GaF3", "space_group": "R-3c", "property": "relaxed structure and ground state", "method": {"name": "r²SCAN+D3", "program": "dft", "in_general": "The crystal is relaxed with density functional theory in a plane-wave PAW code, using r²SCAN+D3, with spin. That is r²SCAN, a meta-GGA functional, with the D3(BJ) correction for dispersion forces. DFT starts from a learned potential's guess (PET-MAD or PET-OMat) where that lies near the starting structure, and from the starting structure too where the guess goes far. A few collinear magnetic orders are tried wherever a moment survives, and the relaxation keeps the starting symmetry unless such an order lowers it. All this is at 0 K, for perfectly ordered crystals, without zero-point energy, spin–orbit coupling or a Hubbard U. D3 adds an attraction between pairs of atoms, whose strength goes by their elements and their numbers of neighbours. It is used with Becke–Johnson damping and without its three-body term. D4 has one, but its pair terms differ too, since they depend on charges and have other fitted numbers. In the binding between layers, chains or molecules, that difference outweighed the triples in about half of 38 crystals that we compared. For some elements the pairs' strength can change abruptly with the number of neighbours, which put steps of up to 75 meV per atom in the energies of their measured crystals as we scaled the cells. Such steps turned up with Cr, Mn, Fe, Co, Ni, Ge, Mo, Tc, Ru, Pd, In, Sn, W, Re, Tl and Pb, though seldom with some of them."}, "values": {"volume_Å3_per_atom": 11.32, "density_g_per_cm3": 4.65, "formation_energy_eV_per_atom": -2.917, "band_gap_eV": 6.28, "least_direct_gap_eV": 6.31, "magnetic_order": "none"}, "structure": {"cell": {"a": 4.891, "c": 13.105}, "sites": [["Ga", "6b", 0, 0, 0], ["F", "18e", 0.3746, 0, 0.25]], "relaxed_in": "r²SCAN+D3", "starting_structure": "a measured one from the Crystallography Open Database", "before_relaxation": {"space_group": "R-3c", "cell": {"a": 5.012, "c": 12.99}, "sites": [["Ga", "6b", 0, 0, 0], ["F", "18e", 0.3924, 0, 0.25]]}}, "measured": ["Measured at an unlisted temperature: a = 5.012 Å and c = 12.990 Å (Zeitschrift für Kristallographie - New Crystal Structures 216, 18, 2001; COD 8100893). The relaxed volume is 3.9% smaller. In the measured cell, the relaxed fractional coordinates put every atom within 0.09 Å of its measured place."], "notes_on_the_results": {"notes": ["Relaxed GaF₃: space group R-3c, 8 atoms in the primitive cell, 11.32 Å³ per atom, 4.65 g/cm³", "Neighbours: Ga has 6 F at 1.89 Å [GaF₆ octahedron]. F has 2 Ga at 1.89 Å (142° apart). The shortest Ga–Ga distance is 3.57 Å.", "Formation energy: −2.917 eV per atom, from α-Ga (space group Cmce) and F₂ molecules.", "Magnetism: no moments survive from a start with parallel spins.", "Band gap (r²SCAN+D3): 6.28 eV, indirect, from a point near k = (0.12, 0.12, 0) to Γ. At their nearest, the two edges' k-points lie 0.30 Å⁻¹ apart. The least direct gap is 6.31 eV, at Γ. Here k is in the reciprocal axes of the conventional cell."]}, "run_times": {"this_calculation": ["r²SCAN+D3 single point, 2 runs (8 atoms): 5 s (432 k-points) and 8 s (100 k-points, spin-polarised) on 4 vCPUs (AMD EPYC).", "r²SCAN+D3 relaxation (8 atoms, 100 k-points, 5 steps): 12 s on 4 vCPUs (AMD EPYC).", "r²SCAN+D3 single point with band energies, 2 runs (8 atoms, 100 k-points): 5 s (bands at 11 k-points) and 9 s (bands at 102 k-points) on 4 vCPUs (Intel Xeon).", "s-dftd3, D3 dispersion energies at several volumes (8 atoms): 1 s on 4 vCPUs (AMD EPYC).", "Together these used 2.7 vCPU-minutes."]}}